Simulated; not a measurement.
{"formula": "U3Ni3Sb4", "space_group": "I-43d", "property": "orbital make-up of the electronic states", "method": {"name": "r²SCAN, with Löwdin's projections of the states", "program": "our DFT code", "known_error": "In our tests on 61 crystals, our DFT code and VASP agreed within 0.05 eV on a centre and 1 point on a share nine times in ten, but another choice of orbitals often changes a share by 10 to 60% of itself, and typically moves a centre by 0.1 eV, or by 0.3 for an early metal's d and 0.7 for a metal's p."}, "notes": ["Our DFT code projects the states on free atoms' orbitals, made orthogonal by Löwdin's method, and our own script averages over energy, so counts and shares are approximate.", "A shell's centre is the mean energy of the middle 80% of its filled states, over all its element's atoms, and its marks are the means around their 10% and 90% points. Its count includes its share of the bonds, so a formally empty shell has one too.", "Energies are from the valence-band top, and states are counted down to −12 eV, or −17 for U 6d, Sb 5s and Sb 5p. A shell may have gaps between its marks, so its centre is a mean and needn't be a level. Weight in a distant band can pull a mark far out, and the centre too.", "In reality the 5f states of U are much changed by spin–orbit coupling and by correlation, which are left out, so their figures are only a rough guide.", "The shares of the highest filled and the lowest empty state are means over any states that are degenerate with them. Those within 0.3 eV can differ, since a flatter band nearby can outweigh that state.", "The rest of the states lies in shells that aren't named, such as most elements' outer s, or in no orbital, as between the atoms. Most metals' empty p shells aren't projected on, so their neighbours' counts and shares take in part of that weight.", "The d shell of U is wide enough to take in part of the neighbours' states, so its weight in the filled states can be too high.", "These states are calculated without spin–orbit coupling, which would split Sb 5p, and could mix or swap the make-up of the band edges.", "The remaining notes are on the crystal's structure and ground state.", "A partly filled 5f shell has several states in r²SCAN, and a calculation can end in one that is up to 0.1 eV per atom above the lowest, with another gap and another ranking of the magnetic orders.", "The ground state's moments on uranium are the spins alone, without the orbital moments that spin–orbit coupling brings. The real moments on uranium, and their order, may be quite different, or they may vanish.", "The ground state's band edges weren't searched for again with spin–orbit coupling, so its gap with that may be too wide. The ground state's two gaps alone don't show whether spin–orbit coupling has inverted the bands.", "r²SCAN can choose the wrong magnetic order, or give one to a crystal that really has none."], "caution": "The crystal's structure or ground state is in some doubt; see the notes after the results.", "structure": {"cell": {"a": 9.436}, "sites": [["U", "12a", 0.375, 0, 0.25], ["Ni", "12b", 0.875, 0, 0.25], ["Sb", "16c", 0.0806, 0.0806, 0.0806]], "relaxed_in": "r²SCAN", "starting_structure": "a calculated one from the Materials Project"}, "values": {"filled_shells": {"U 6d": {"electrons_per_atom": 2.9, "centre_eV": null, "lower_mark_eV": null, "upper_mark_eV": -0.7}, "U 5f": {"electrons_per_atom": 2.9, "centre_eV": -0.76, "lower_mark_eV": -2.4, "upper_mark_eV": -0.2}, "Ni 3d": {"electrons_per_atom": 8.8, "centre_eV": -2.03, "lower_mark_eV": -3.3, "upper_mark_eV": -0.9}, "Sb 5s": {"electrons_per_atom": 1.4, "centre_eV": -9.62, "lower_mark_eV": -10.6, "upper_mark_eV": -6.0}, "Sb 5p": {"electrons_per_atom": 3.4, "centre_eV": -3.02, "lower_mark_eV": -5.1, "upper_mark_eV": -0.7}}, "shares_within_0.3_eV_of_the_valence_band_top_percent": {"U 5f": 62, "Sb 5p": 13, "Ni 3d": 12, "U 6d": 10, "the rest": 2}, "shares_within_0.3_eV_of_the_conduction_band_bottom_percent": {"U 5f": 77, "Ni 3d": 11, "Sb 5p": 6, "U 6d": 5, "the rest": 1}, "shares_of_the_highest_filled_state_percent": {"U 5f": 48, "Sb 5p": 20, "U 6d": 17, "Ni 3d": 12, "the rest": 3}, "shares_of_the_lowest_empty_state_percent": {"U 5f": 80, "Sb 5p": 7, "Ni 3d": 7, "U 6d": 4, "the rest": 2}}, "ground_state": {"method": "r²SCAN", "program": "our DFT code", "energy_above_hull_meV_per_atom": 0, "magnetic_order": "antiferromagnetic", "kind_of_order_is_decided_in_this_method": false}, "notes_on_the_results": {"notes": ["Part of U 6d lies far down, among the s bands, which pull its lower mark down to −8.5 eV, and can pull its centre too, which comes out at −3.02 eV, so neither is given as a value.", "The remaining notes are on the crystal's structure and ground state.", "The magnetic order is undecided, since the lowest states are too close to rank with confidence.", "In its magnetic order, a distortion strains the crystal by up to 0.5% and shifts atoms by up to 0.04 Å, which is averaged out in the structure that is given.", "Without spin–orbit coupling, a narrow gap in r²SCAN of a compound of Sb, Te, Hg or Tl can be too wide as well as too narrow."]}, "run_times": {"this_property": ["Our DFT code, r²SCAN single point with density of states (40 atoms, 3×3×3 k-mesh, 6×6×6 k-mesh for the density of states, spin-polarised): 32 min on 16 vCPUs (AMD EPYC)."]}}